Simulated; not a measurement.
{"film": "amorphous InGaZnO₄ of low density (4.75 g/cm³)", "defect": "one added H", "series": "Added H atoms in amorphous InGaZnO₄ of low density (4.75 g/cm³), from site to site", "method": "Plane-wave PAW DFT in our DFT code, at the one k-point (¼, ¼, ¼) and at the film's own fixed lattice. r²SCAN found the structures, with the middle of a smooth cutoff at 330 eV in the searches and then at 540 eV. HSE06, DD-PBE0 and HISS are single points at those structures, at 510 eV. DD-PBE0 has 1/ε∞ = 0.337 of exact exchange, by the film's calculated ε∞, and HISS is a double range-separated hybrid. An even number of electrons was relaxed without spin, and then tested for a lower magnetic state in r²SCAN, but in the hybrids only at saddles with a narrow gap. \"HSE06, relaxed\" is no single point, but has each structure converged again in HSE06. At each charge DFT relaxed starting structures about the site, and for a full shell that stayed there a learned potential proposed more. The lowest form at the site was taken, which needn't be the lowest in the cell. Where hops were searched, it then settled, step by step, into any lower minimum that it reaches with its electrons kept, either over less than 0.2 eV or, if that minimum is no hop away, by a way no higher than its lowest hop. Values are for the settled form unless they say otherwise. H was searched throughout one sphere, of radius 3.5 Å about an O, so its forms lie at different places. At +1 it's a hydroxyl. At −1 it was searched as H⁻ on metal, and separately as a hydroxyl beside two electrons that metals trap within 4.2 Å of the H, and a level takes the lower of those in each method unless it says otherwise. That second search mostly began by drawing two metals together as the O between them made way. It had no learned potential, hops or settling, so how fast its form arises is unknown, and charge 0 wasn't started from it. A formation energy has the Fermi level at the conduction edge, counts O from ½O₂ and H from ½H₂ at rest, and has Kumagai and Oba's correction for a charge's images. A level (q/q′) is the Fermi level at which those charges tie. Levels are counted from the same method's conduction edge in the perfect cell, with its atoms at rest, so a negative one is in the gap and a positive one in the band. That edge is at Γ, from a 2×2×2 mesh. Electrons that spread over more than a quarter of the atoms are the band's, and give no value. Atoms' shares and charges, lengths and harmonic wavenumbers are r²SCAN's. A free energy adds the ideal gas and three modes for each atom that comes or goes, and no other change in the film's vibrations or edges. To see whether the glass itself had relaxed, each full shell's form was undone, with any missing O put back in the best of up to 25 holes. A form one hop away wasn't, and may include such a gain. It's the end of one of the lowest few hops, and others may end lower. In, Ga and Zn count as bonded to O within 2.65, 2.35 and 2.5 Å, and to H within 2.45, 2.2 and 2.25. A bond to O is broken or made if it passes that by 0.15 Å on both sides. Coordinates are in Å from the O, the vacant site, the H or the middle of two H.", "film's_making": "The film is modelled by 8 cubic, periodic and stoichiometric cells of 168 atoms, with no surface and no hydrogen of their own. A learned potential cooled each from a melt, at 10 K/ps from 1,900 to 700 K, in a swollen box that it then released, which left it less dense, with wider voids. r²SCAN relaxed the cells to zero pressure, though a cube keeps a shear stress of about 1 GPa, and aged them: it put a vacancy (neutral, and +2) or a proton at each O, or a hydride beside each metal atom, relaxed, undid that and relaxed again, and kept any form that was over 0.04 eV lower with no O–O or metal–metal bond. A wider search can still find lower ones. A sputtered or ALD film isn't made so, and its structure may differ.", "known_errors": "At 34 sites r²SCAN's search was repeated with twice the effort and another seed. Of their 60 forms, 49 kept their energy within 0.05 eV. Seven came out lower, by up to 0.4 eV (about 30% of r²SCAN's gap), and four higher, by up to 0.75. Forms in five compositions were relaxed again in cells eight times as large, in r²SCAN at the lower cutoff and with no new search. Some bare vacancies then gave their electrons to the band, and fell by 0.4 to 1.5 eV (30% of r²SCAN's gap or more), so the small cell can hold forms that a film wouldn't. They were all three neutral ones whose filled level lay within 0.3 eV of the conduction edge, three of 13 from there to 0.7, and seven of nine at +1 within 0.6, but none of 13 deeper forms. With electrons kept at the defect, 39 levels moved by 0.05 eV (root mean square; 4% of that gap), and 81 formation energies by 0.06, but 20 others, in which more than five atoms move over 0.5 Å, by 0.18 (15%). At the same structures, 16 r²SCAN levels differed in VASP by 0.04 eV, and 40 formation energies by 0.07 (root mean squares; 3 and 5% of the gap). From each method's conduction edge, 29 levels lay on average 0.57 eV higher in r²SCAN than in the RPA with G₀W₀'s edge, and 0.40 higher in HSE06 (19 and 14% of G₀W₀'s gap). DD-PBE0's and HISS's differed from the RPA's by 2 and 5% of it (root mean squares), though their gaps are 17% wider. Those tests were made before the hydroxyl was searched at −1. With about twice the starts its energy stayed within 0.05 eV at 17 of 24 sites, fell at six, by up to 0.3 eV (about 25% of r²SCAN's gap), and rose at one, by 0.4. A site then also starts from the whole cell's other minima, which lowered about one in eight, by a median of 0.3 eV and up to 1.2. Others may be missed by as much. In cells eight times as large, 20 forms with two electrons trapped beside one H were relaxed again too. Five of the nine whose filled level lay over r²SCAN's conduction edge or within 0.3 eV of it gave them to the band, but none of 11 deeper ones. With their electrons kept, their levels moved by 0.05 eV (root mean square; 3% of r²SCAN's gap). With the hydroxyl, 13 r²SCAN levels differed in VASP by 0.02 eV (2% of the gap), and 11 lay on average 0.57 eV over the RPA's, HSE06's 0.36 over, DD-PBE0's 0.04 under and HISS's 0.06 over (19, 12, 1 and 2% of G₀W₀'s gap). The correction for images puts its whole charge at the H, which by a model of two point charges lowers its level by about 0.02 eV.", "lab_check": "We found no measured thermodynamic level or formation energy of this defect in an amorphous film, so those and their trends with composition are unchecked. r²SCAN and HSE06 make H a shallow donor in crystalline ZnO, In₂O₃ and β-Ga₂O₃, as H or muonium is observed to be, while DD-PBE0 and HISS put its (+1/−1) level 0.3 eV under β-Ga₂O₃'s conduction edge. In dense amorphous InGaZnO₄ each method makes the lowest H⁺ stabler than the lowest H⁻ up to the conduction edge, in all eight cells, and in HSE06 no neutral atom was stable at any of 58 sites, as measured carriers and muons imply. A hydroxyl beside two trapped electrons, which was searched after that check, is stabler than the cell's lowest H⁺ at the edge in one of them in DD-PBE0 and HISS, and in none in r²SCAN or HSE06. With no bar set, H⁻'s filled level there (at the 50 or so sites where it stood out from the valence band) was on average 27% shallower in HSE06 than a measured state that grows with H but may be OH's, and 3 to 6% deeper in HISS and DD-PBE0. Five of hydrogen's harmonic wavenumbers in crystalline ZnO and In₂O₃ were 5.3% from measured ones in r²SCAN (root mean square, with the stretches' anharmonicity taken out), which just misses our bar of 5%. HSE06's gap of amorphous InGaZnO₄ is 21% under measured ones, and DD-PBE0's and HISS's are 8 to 9% over.", "cell": {"atoms": "In24 Ga24 Zn24 O96", "side_Å": 13.65, "film's_density_g/cm³": 4.75}, "site": "cell 3, site 133, an O that was chosen at random, apart from its cell's others", "cell's_gap_eV": {"r²SCAN": 1.5, "HSE06": 2.6, "DD-PBE0": 4.14, "HISS": 3.46, "HSE06, relaxed": 2.64}, "calculated_static_permittivity_in_the_correction": 8.0, "charges": [{"charge": "+1", "starting_structures": "45, of which 7 went to another place or bonding", "hydrogen_is": "a hydroxyl", "hydrogen": [{"nearest_O_Å": 0.973, "next_O_Å": 2.42, "between_those_O_Å": 2.96, "nearest_O's_metals": "Zn at 2.21 Å (4 O), In at 2.26 Å (6 O), In at 2.43 Å (6 O)", "Bader_charge_e": 0.59}], "from_the_chosen_site_Å": 3.32, "film's_change": {"furthest_move": "O by 1.34 Å", "move_over_0.5_Å": "2 O and 2 In", "bonds_broken": "1 Zn–O", "bonds_made": "2 In–O"}, "atoms_within_3.5_Å_xyz": "H 0.00 0.00 0.00; O -0.82 -0.28 0.44; O 0.58 2.33 0.31; Zn -1.24 -2.24 -0.49; In -1.55 2.04 0.62; In -0.19 -0.54 2.59; O 1.66 0.40 2.23; O 2.79 -1.56 0.46; O 0.49 -3.18 -0.35; Ga 1.22 2.23 2.09; O -0.50 1.72 2.90; O -1.85 2.49 -1.44", "H's_wavenumbers_cm⁻¹": [3658, 894, 801], "formation_energy_eV": {"r²SCAN": -0.81, "HSE06": -0.45, "DD-PBE0": 0.12, "HISS": -0.19, "HSE06, relaxed": -0.45}, "of_which_the_images'_correction_in_r²SCAN_eV": 0.15, "to_add_for_a_free_energy_eV": {"for its H, against 0.05 bar of H₂": {"100 °C": 0.45}}}, {"charge": "0", "searched_without": "any start from the hydroxyl beside trapped electrons, which with one electron may be a form too, and the lowest", "starting_structures": "2, of which 1 gave electrons to the conduction band", "hydrogen_is": "H on metal", "hydrogen": [{"nearest_O_Å": 2.327, "its_metals": "Zn at 1.74 Å (3 O)", "Bader_charge_e": -0.12}], "from_the_chosen_site_Å": 2.81, "film's_change": {"furthest_move": "O by 1.19 Å", "move_over_0.5_Å": "1 O and 1 In", "bonds_broken": "1 In–O", "bonds_made": "1 In–O"}, "formation_energy_eV": {"r²SCAN": 2.16, "HSE06": 2.44, "DD-PBE0": 2.51, "HISS": 2.52}}, {"charge": "−1", "searched_as": "H⁻ on metal", "starting_structures": "45, of which 11 went to another place or bonding and 1 gave electrons to the conduction band", "hydrogen_is": "H on metal", "hydrogen": [{"nearest_O_Å": 2.372, "its_metals": "Zn at 1.72 Å (3 O), In at 2.20 Å (5 O), In at 2.21 Å (5 O)", "Bader_charge_e": -0.48}], "from_the_chosen_site_Å": 2.9, "film's_change": {"furthest_move": "O by 1.45 Å", "move_over_0.5_Å": "1 O, 1 Zn and 1 In", "bonds_broken": "1 In–O", "bonds_made": "1 In–O"}, "atoms_within_3.5_Å_xyz": "H 0.00 0.00 0.00; Zn 0.11 1.29 -1.13; In 0.51 -0.78 2.00; In -1.03 -1.94 -0.31; O 1.20 -2.01 0.37; O -1.34 2.26 -0.29; O -2.56 -0.68 0.49; O -1.02 0.65 -2.66; Ga -2.73 1.11 0.11; O 1.82 0.88 2.31; O 1.77 -0.27 -2.58; O 1.67 2.33 -1.33; O -1.09 -0.09 2.99; O -0.52 -2.11 -2.34; In 2.73 -1.48 -1.15; Ga 0.12 -0.68 -3.25; O -1.16 -2.65 1.70", "H's_wavenumbers_cm⁻¹": [1331, 749, 639], "highest_filled_Kohn–Sham_level_with_over_8%_on_H,_where_near_or_over_the_valence_edge_eV": {"r²SCAN": -1.11, "HSE06": -2.05, "DD-PBE0": -3.52, "HISS": -2.82, "HSE06, relaxed": -2.08}, "formation_energy_eV": {"r²SCAN": 1.09, "HSE06": 0.94, "DD-PBE0": 0.32, "HISS": 0.63, "HSE06, relaxed": 0.9}, "of_which_the_images'_correction_in_r²SCAN_eV": 0.16, "to_add_for_a_free_energy_eV": {"for its H, against 0.05 bar of H₂": {"100 °C": 0.28}}}, {"charge": "−1", "searched_as": "a hydroxyl beside two trapped electrons", "starting_structures": "97, of which 36 gave electrons to the conduction band, 25 went to another place or bonding and 2 trapped their charge elsewhere in the film", "hydrogen_is": "a hydroxyl", "hydrogen": [{"nearest_O_Å": 0.971, "next_O_Å": 2.5, "between_those_O_Å": 3.25, "nearest_O's_metals": "Zn at 2.00 Å (4 O), In at 2.33 Å (5 O), In at 2.48 Å (4 O)", "Bader_charge_e": 0.58}], "trapped_electrons": {"of_the_highest_filled_level": "In with 4 O has 24% (and gains 0.63 e), In with 5 O has 13% (and gains 0.32 e)", "closest_of_those_metals": "In–In at 2.97 Å, against 3.40 in the perfect film"}, "from_the_chosen_site_Å": 2.77, "film's_change": {"furthest_move": "O by 1.07 Å", "move_over_0.5_Å": "2 O and 1 In", "bonds_broken": "1 In–O", "bonds_made": "1 In–O and 1 Zn–O"}, "atoms_within_3.5_Å_xyz": "H 0.00 0.00 0.00; O -0.90 -0.07 0.37; Zn -1.65 -1.84 -0.19; O 2.25 -0.76 0.77; O 0.12 -2.73 0.02; In -0.70 0.20 2.68; Ga 1.30 -2.25 1.38; In -1.78 2.21 0.78; O 1.13 1.28 2.52; O 0.43 -1.63 2.87; O 0.06 3.35 0.78; Ga 2.69 0.39 2.16", "H's_wavenumbers_cm⁻¹": [3675, 825, 662], "trapped_electrons'_Kohn–Sham_level_eV": {"r²SCAN": 0.02, "HSE06": -0.41, "DD-PBE0": -1.55, "HISS": -0.7, "HSE06, relaxed": -0.63}, "formation_energy_eV": {"r²SCAN": 0.35, "HSE06": 0.22, "DD-PBE0": -0.3, "HISS": 0.11, "HSE06, relaxed": 0.15}, "of_which_the_images'_correction_in_r²SCAN_eV": 0.11, "to_add_for_a_free_energy_eV": {"for its H, against 0.05 bar of H₂": {"100 °C": 0.44}}, "relaxed_at_+1,_in_r²SCAN_at_the_lower_cutoff": {"over_the_form_given_at_+1_eV": 0.54, "film's_furthest_atom_from_its_first_place_Å": 0.77}}], "level_(+1/−1)_from_the_conduction_edge_eV": {"r²SCAN": 0.58, "HSE06": 0.34, "DD-PBE0": -0.21, "HISS": 0.15, "HSE06, relaxed": 0.3}, "that_level_with_each_form_at_−1_eV": {"searched as H⁻ on metal": {"r²SCAN": 0.95, "HSE06": 0.7, "DD-PBE0": 0.1, "HISS": 0.41, "HSE06, relaxed": 0.68}, "searched as a hydroxyl beside two trapped electrons": {"r²SCAN": 0.58, "HSE06": 0.34, "DD-PBE0": -0.21, "HISS": 0.15, "HSE06, relaxed": 0.3}}, "stable_charge_at_the_conduction_edge,_before_any_hop": {"r²SCAN": "+1", "HSE06": "+1", "DD-PBE0": "−1", "HISS": "+1", "HSE06, relaxed": "+1"}, "those_methods_agree_on_it": false, "notes": ["At charge +1, the film doesn't go back once the defect is undone, but in r²SCAN stays 0.17 eV over where it began.", "At charge 0, in relaxed HSE06, the electrons lie in the conduction band, so there is no value.", "At charge 0, the program warns of gap_may_close in relaxed HSE06.", "At charge 0, relaxing in HSE06 led to another structure, with a move of 0.8 Å, so that has no value.", "In the first form at −1, the film doesn't go back once the defect is undone, but in r²SCAN stays 0.13 eV over where it began.", "In the second form at −1, in r²SCAN, the highest filled level lies over the conduction edge or within 0.3 eV of it, so in a larger cell the band may take its electrons.", "In the second form at −1, the film doesn't go back once the defect is undone, but in r²SCAN stays 0.10 eV over where it began."], "note_on_the_runs": "A run of rough relaxations has up to four, with the time of all and the steps of the longest.", "run_times": ["rough r²SCAN relaxations of a search, in our DFT code, 30 runs (168 to 169 atoms): 61 to 823 s each on 8 vCPUs (AMD EPYC, Intel Xeon).", "relaxations with a learned potential, and not DFT, 2 runs (169 atoms): 3 to 6 s each on one shared H100.", "r²SCAN relaxation and single point, in our DFT code, 8 runs (168 to 169 atoms): 191 to 448 s each on 8 vCPUs (AMD EPYC, Intel Xeon).", "single points in HSE06, DD-PBE0, HISS, with the search for lower states, in our DFT code, 4 runs (168 to 169 atoms): 40 to 80 s each on one H200.", "HSE06 relaxation and single point, in our DFT code, 4 runs (168 to 169 atoms): 25 to 69 s each on one H200.", "r²SCAN force constants by finite differences, in our DFT code, 3 runs (169 atoms): 267 to 652 s each on 8 vCPUs (AMD EPYC, Intel Xeon).", "the molecule H₂ in each method, in our DFT code (2 atoms): 55 s on one H200.", "rough r²SCAN relaxations of a search, in our DFT code, 27 runs (168 to 169 atoms): 94 to 1,996 s each on 4 vCPUs (AMD EPYC, Intel Xeon).", "single points in HSE06, DD-PBE0, HISS, with the search for lower states, in our DFT code (169 atoms): 59 s on one H100.", "HSE06 relaxation and single point, in our DFT code (169 atoms): 31 s on one H100.", "single points in r²SCAN, HSE06, DD-PBE0, HISS, with the search for lower states, in our DFT code (168 atoms): 146 s on one H200.", "single points in HSE06, with the search for lower states, in our DFT code (168 atoms): 39 s on one H200."]}